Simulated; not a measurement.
{"formula": "FePt3", "space_group": "Pm-3m", "property": "lattice thermal conductivity", "of": {"temperature_K": 300}, "method": {"name": "the phonons' Boltzmann equation with three-phonon, four-phonon and isotope scattering but none by electrons or spins, and wave-like tunnelling between branches, on forces from r²SCAN", "program": "The DFT code, phono3py 4.13 and FourPhonon 1.3, with our own scripts for the force constants", "known_error": "In our test on six metals, against the lattice's part in published calculations that have the electrons' scattering, three came within 15% and three were about 2 to 4 times too high, and four carbides and nitrides that we checked for their high values were 4 to 9 times too high."}, "notes": ["The conductivity is a mean over directions, for the perfect lattice as it is at 0 K, whether or not that survives to this temperature.", "The force constants were fitted to the forces in 54 randomly displaced supercells, without the long-range forces of Born charges, which need a gap.", "In r²SCAN the crystal has no gap, or one of under 0.1 eV. Heat that electrons carry, which is most of a good metal's, is left out, and so is their scattering of phonons. In our test, InAs, InSb and black phosphorus, whose calculated gaps are under 0.1 eV, came within 13% of their measured conductivities. Cu, TiC and θ-TaN came within 15% of the lattice's part in published calculations that have that scattering, but W was 4 times as high. Al was about 2 to 3.5 times as high as published even without it.", "The strongest bonds set the cubic forces' share, which says little of a loosely held atom.", "The carriers' medians are weighted by the heat that each mode carries, and that of the free path needn't be the product of the other two. These medians follow whichever modes still carry the heat, so more scattering can raise them.", "Branches are counted from the lowest at each wavevector.", "The phonons' mesh has 3,375 wavevectors, and a listed mode's share of the heat is that of all its equivalent wavevectors together. The modes nearest Γ also stand for the longer waves that the mesh misses, so their shares, and those of the lowest frequencies, depend on the mesh.", "Tunnelling between branches is in the conductivity, and is left out of the shares of the heat and of the medians. Tunnelling isn't calculated again for any figure in grains, with one isotope or without four-phonon scattering.", "The grains' walls are taken to scatter every phonon.", "The heat capacity and the diffusivity too are the vibrations' alone.", "The supercells' electrons are smeared by 0.2 eV, which weakens any anomaly that comes from the Fermi surface.", "Wavevectors q are in the reciprocal axes of the conventional cell.", "The values leave out spin–orbit coupling.", "The remaining notes are on the crystal's structure and ground state.", "A non-collinear magnetic order, of which none was calculated, may be lower.", "r²SCAN can give a metal moments that are too large, or that the real one lacks, and can choose the wrong order."], "caution": "The crystal's structure or ground state is in some doubt; see the notes after the results.", "values": {"conductivity_W_per_m_K": 5.3, "isotopically_pure_conductivity_W_per_m_K": 5.3, "conductivity_in_100_nm_grains_W_per_m_K": 3.9, "lattice_thermal_diffusivity_mm2_per_s": 2.0, "isochoric_heat_capacity_MJ_per_m3_K": 2.72, "heat_carriers": {"median_free_path_nm": 14, "median_speed_km_per_s": 1.9, "median_lifetime_ps": 6.2, "percent_of_heat_capacity_that_carries_half_the_heat": 2.4}, "frequency_below_which_heat_is_carried_cm-1": {"50%": 64, "90%": 140}, "percent_of_heat_by_frequency_cm-1": {"0 to 20": 5, "20 to 40": 26, "40 to 60": 15, "60 to 80": 17, "80 to 100": 11, "100 to 120": 6, "120 to 140": 11, "140 to 160": 7, "over 160": 3}, "percent_of_heat_by_branch": {"1": 20, "2": 18, "3": 36, "4": 4, "5": 2, "6": 9, "7 to 12": 12}, "modes_that_carry_the_most_heat": [{"branch": 3, "at": "q = (1/15, 0, 0)", "equivalent_wavevectors": 6, "frequency_cm-1": 25, "speed_km_per_s": 4.3, "lifetime_ps": 140, "percent_of_heat": 11.9}, {"branch": 3, "at": "q = (1/15, 1/15, 0)", "equivalent_wavevectors": 12, "frequency_cm-1": 37, "speed_km_per_s": 4.4, "lifetime_ps": 27, "percent_of_heat": 4.0}, {"branch": 3, "at": "q = (2/15, 1/15, 0)", "equivalent_wavevectors": 24, "frequency_cm-1": 56, "speed_km_per_s": 4.0, "lifetime_ps": 14, "percent_of_heat": 2.6}, {"branch": 1, "at": "q = (1/15, 1/15, 0)", "equivalent_wavevectors": 12, "frequency_cm-1": 16, "speed_km_per_s": 1.9, "lifetime_ps": 88, "percent_of_heat": 2.4}, {"branch": 3, "at": "q = (2/15, 1/15, 1/15)", "equivalent_wavevectors": 24, "frequency_cm-1": 62, "speed_km_per_s": 4.0, "lifetime_ps": 9.0, "percent_of_heat": 1.7}, {"branch": 3, "at": "q = (1/15, 1/15, 1/15)", "equivalent_wavevectors": 8, "frequency_cm-1": 46, "speed_km_per_s": 4.4, "lifetime_ps": 19, "percent_of_heat": 1.7}, {"branch": 1, "at": "q = (2/15, 1/15, 0)", "equivalent_wavevectors": 24, "frequency_cm-1": 27, "speed_km_per_s": 2.2, "lifetime_ps": 23, "percent_of_heat": 1.4}, {"branch": 2, "at": "q = (1/15, 1/15, 0)", "equivalent_wavevectors": 12, "frequency_cm-1": 20, "speed_km_per_s": 2.5, "lifetime_ps": 28, "percent_of_heat": 1.3}], "heat_capacity_weighted_anharmonic_linewidth_percent_of_frequency": 1.8, "cubic_forces_at_classical_thermal_displacements_percent_of_harmonic": 16, "four_phonon_percent_of_heat_carrying_phonons_scattering": 6, "tunnelling_percent_of_conductivity": 3}, "structure": {"cell": {"a": 3.884}, "sites": [["Fe", "1a", 0, 0, 0], ["Pt", "3c", 0, 0.5, 0.5]], "relaxed_in": "r²SCAN", "starting_structure": "a measured one from the Crystallography Open Database"}, "ground_state": {"method": "r²SCAN", "program": "dft", "energy_above_hull_meV_per_atom": 0, "magnetic_order": "antiferromagnetic"}, "notes_on_the_results": {"notes": ["The forces are those of its antiferromagnetic order at 0 K. Its spins then have less symmetry than the crystal, so the fit averages the force constants over their domains, and misses the harmonic forces by 3.2%. Heat that the spins carry is left out, and so is their scattering of phonons.", "The conductivity would be 7% higher without four-phonon scattering, and unchanged in the relaxation-time approximation.", "Our own correction for the longest sound waves, which phono3py's mesh samples poorly, gives 9% of the conductivity.", "A separate calculation of its harmonic spectrum, by frozen waves, found no imaginary mode at its own wavevectors.", "The remaining notes are on the crystal's structure and ground state.", "Learned potentials relaxed some other structures of this formula and put them higher, and DFT didn't calculate them, so one may still be lower.", "In its magnetic order, a distortion strains the crystal by up to 0.8%, which is averaged out in the structure that is given."]}, "run_times": {"this_property": ["Drawing of randomly displaced supercells: 1 s on 4 vCPUs (AMD EPYC).", "r²SCAN single point, 58 runs (spin-polarised): from 67 s (24 atoms, 45 k-points) to 16 min (40 atoms, 4×4×4 k-mesh) on 16 vCPUs, summing to 4.6 h.", "phono3py and FourPhonon, phonon Boltzmann transport with three-phonon scattering and randomly sampled four-phonon processes, after a fit of force constants to given forces (4 atoms, 3,375 three-phonon q-points): 85 s on 16 vCPUs (AMD EPYC).", "Together these used 73 vCPU-hours."]}}